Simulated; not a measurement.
{"material": "amorphous SiO₂/largely crystalline HfO₂ with an oxide layer of 75% Ra and 25% Ta", "family": "dipole layers between amorphous silica and largely crystalline hafnia", "design": {"dopant": "Ra", "codopant": "Ta", "share": 25}, "added_cations_1e14_per_cm2": {"Ra": 5.44, "Ta": 1.81}, "method": "Learned potentials made this structure. NEP89 quenched the two films, and PET-MAD relaxed them, and then, with every mass set to 25 u, melted the middle of the stack at 5000 K, held it at 3200 K for 4.5 ps, cooled it to 1400 K in 9 ps and then to 100 K, and relaxed it. r²SCAN at 500 eV (PAW, Γ point, dipole correction) then relaxed it for up to 12 steps, towards 0.12 eV/Å. Atoms tagged 0 stayed where the potentials put them, and those tagged 2 moved as one body. The undoped stacks' and crystalline oxides' values were calculated beforehand in the DFT code, with the same PAW files. A threshold shift is the vacuum step of a blank, which is the same stack with a layer of HfO₂, less this stack's.", "check_against_measurements": "This method missed its check: for six elements, differences between mean shifts were 0.32 V off, where 0.25 was allowed and predicting no change gives 0.44. That supports a large change's direction, and not its size. The other quantities are unchecked. No measured shift was compared for Ra.", "limits": "There is no silicon channel, gate metal or fixed charge, and the layer was put at the interface by hand. The potentials have no explicit long-range electrostatics. PET-MAD's energies favour large dipoles more than r²SCAN's do, so it probably exaggerates differences between layers. The slab's free faces can set its gap. The melt's height is fixed by an assumed volume for each oxide, which the added thickness mostly repeats.", "note": "This is one small glass. Its step scatters from glass to glass by 0.6 to 1.2 V, depending on the layer, so only the mean of many is a prediction. A state's shares are as the DFT code divides it among the atoms, and another division would give other shares.", "zero_of_the_shifts": "The blank only adds HfO₂ to HfO₂, which should shift nothing, yet its vacuum step lies 0.26 ± 0.05 V from that of the stack with no layer, for an unknown cause. So the zero of these shifts is unsure by about that much, and those from the blank were mostly more negative than the measured ones.", "threshold_shift_of_all_cells_V": {"mean": -0.951, "standard_error": 0.089, "cells": 128, "mean_from_the_stack_with_no_layer": -0.686}, "r2SCAN": {"vacuum_step_hafnia_less_silica_eV": -1.154, "slab_gap_eV": 3.906, "highest_filled_state_shares": {"Si": 0.02, "O": 0.94, "Hf": 0.03, "Ra": 0.01, "Ta": 0.0}, "lowest_empty_state_shares": {"Si": 0.0, "O": 0.44, "Hf": 0.5, "Ra": 0.06, "Ta": 0.0}, "threshold_shift_V": -0.25, "largest_force_left_eV_per_angstrom": 0.108, "dopants": {"Ra": {"effective_coordination_number": 5.64, "oxygen_bond_angstrom": 2.798, "share_of_its_oxygens_on_Si": 0.37, "share_of_its_oxygens_on_Hf": 0.63}, "Ta": {"effective_coordination_number": 4.89, "oxygen_bond_angstrom": 1.951, "share_of_its_oxygens_on_Si": 0.27, "share_of_its_oxygens_on_Hf": 0.55}}, "Si_O_Si_bridges": 44, "oxygens_on_one_Si": 8, "O_O_bonds": 0}, "structure_from_the_learned_potentials": {"cell_angstrom": [10.5, 10.5, 30.0], "elements": "Si O Si O O Si Si O Si O O O O Si O Si O O O O Si O Si O O Si Si Si O O O O Si O O Si O O O Si O O O Si O Si O O O O O O O Si Si O O O O O O O Si Si Si O Si O O Si O O O Hf O O O Hf Hf O Hf O O O O O O O O O O Hf O O O Hf O O O Hf O O O O O Hf O O O Hf O Hf O Hf Hf O Hf O O O O O Hf Hf O Hf Hf O O O Hf O Hf Hf O O Hf O O O Hf O Hf Hf Ra Ra O O Ra O O O O Ra Ra Ta O O Ta O Ra O O", "tags": "0000110001101111111110100001111010101101010011010100110011100000000011001221112122121221222111111121221122212212212212111222111122122112212221111111111111111111111", "positions_angstrom": [[4.75, 7.036, 8.684], [2.42, 5.132, 5.938], [0.911, 1.338, 6.203], [9.968, 1.146, 5.434], [10.174, 0.968, 14.22], [7.453, 5.76, 9.365], [4.015, 5.354, 6.316], [6.361, 6.863, 8.894], [9.177, 10.267, 5.867], [8.939, 5.995, 10.041], [4.169, 9.607, 11.167], [8.077, 5.046, 8.037], [2.26, 1.764, 14.032], [3.566, 0.612, 10.78], [6.727, 5.05, 10.678], [1.168, 0.916, 14.9], [2.896, 4.694, 10.46], [0.086, 8.663, 9.976], [6.968, 1.225, 9.882], [2.427, 8.518, 9.224], [1.683, 4.724, 9.471], [4.184, 5.686, 7.925], [3.249, 8.37, 10.611], [8.884, 2.545, 8.149], [4.571, 6.675, 5.528], [6.017, 2.934, 6.291], [1.333, 4.062, 6.532], [8.31, 1.651, 10.695], [2.025, 8.289, 11.724], [8.224, 9.65, 13.958], [4.405, 0.962, 9.424], [9.097, 10.41, 7.507], [9.395, 4.634, 10.857], [2.568, 8.235, 5.547], [3.792, 1.714, 11.942], [8.727, 3.839, 7.176], [1.924, 0.233, 10.744], [8.57, 3.234, 10.684], [7.56, 3.459, 6.086], [9.214, 0.113, 13.167], [10.188, 4.301, 6.539], [6.676, 3.975, 13.282], [1.618, 2.688, 5.697], [0.97, 7.788, 8.9], [1.115, 6.218, 9.08], [0.921, 9.459, 11.151], [4.386, 8.223, 7.624], [8.892, 5.084, 12.358], [6.209, 0.022, 7.543], [9.571, 0.885, 9.97], [0.701, 8.116, 7.365], [10.209, 9.089, 5.347], [0.412, 4.244, 10.503], [3.894, 1.895, 13.603], [6.171, 10.5, 5.913], [0.667, 1.459, 7.803], [8.341, 1.113, 12.221], [4.893, 0.809, 14.185], [4.278, 7.191, 10.251], [5.818, 1.536, 5.452], [7.659, 10.104, 5.337], [1.819, 3.884, 8.053], [4.148, 8.184, 6.001], [5.887, 1.155, 8.653], [1.2, 8.951, 6.061], [4.926, 4.071, 5.899], [9.696, 1.158, 8.393], [5.078, 9.391, 5.412], [10.375, 9.79, 12.323], [7.214, 5.126, 12.256], [1.77, 10.483, 6.073], [5.759, 2.565, 7.862], [3.607, 9.447, 18.85], [4.336, 2.502, 24.238], [0.336, 9.506, 22.65], [6.714, 4.194, 21.107], [1.721, 9.92, 15.234], [3.74, 9.574, 20.875], [7.002, 7.752, 23.136], [1.888, 7.97, 20.967], [4.339, 6.001, 24.237], [3.193, 0.753, 24.66], [9.14, 6.511, 17.24], [5.635, 7.75, 24.608], [4.355, 7.514, 20.305], [0.338, 6.004, 22.65], [5.586, 9.505, 22.652], [2.786, 2.535, 19.708], [0.383, 4.252, 24.605], [8.112, 2.502, 22.847], [8.114, 6.002, 22.845], [4.146, 7.621, 18.108], [5.92, 2.759, 19.154], [7.046, 7.516, 21.072], [3.952, 8.671, 16.438], [5.948, 5.984, 20.422], [1.038, 9.945, 18.358], [10.148, 0.896, 20.008], [8.442, 4.252, 24.658], [2.505, 6.044, 20.304], [5.584, 2.503, 22.651], [3.194, 7.753, 24.659], [5.774, 6.498, 18.306], [9.634, 8.079, 20.337], [0.333, 2.501, 22.647], [9.588, 2.501, 24.235], [3.192, 4.253, 24.663], [6.803, 6.488, 15.526], [5.634, 4.251, 24.607], [9.591, 9.501, 24.238], [4.696, 0.686, 20.71], [9.587, 6.001, 24.235], [0.386, 0.753, 24.607], [7.311, 5.561, 17.242], [1.751, 4.252, 23.134], [2.864, 9.503, 22.848], [10.114, 1.009, 17.878], [5.587, 6.002, 22.65], [7.359, 0.982, 21.026], [9.48, 3.845, 20.619], [8.648, 4.042, 17.035], [8.445, 0.754, 24.662], [4.338, 9.502, 24.237], [7.001, 0.752, 23.137], [7.864, 5.662, 19.356], [0.525, 9.517, 20.335], [9.34, 6.025, 20.638], [0.377, 5.828, 19.334], [2.862, 2.503, 22.849], [2.865, 6.001, 22.848], [4.6, 2.695, 20.58], [5.634, 0.754, 24.609], [1.751, 0.752, 23.133], [2.802, 10.25, 17.061], [9.016, 10.125, 17.073], [8.113, 9.503, 22.854], [1.753, 7.752, 23.134], [1.981, 0.342, 21.041], [8.444, 7.75, 24.662], [0.385, 7.754, 24.606], [7.0, 4.252, 23.134], [4.138, 6.126, 14.416], [7.814, 2.648, 20.117], [0.851, 2.659, 20.39], [3.149, 3.61, 17.168], [6.676, 1.691, 16.12], [5.895, 4.264, 16.25], [2.759, 6.307, 18.341], [5.411, 8.74, 13.906], [4.009, 1.191, 16.919], [1.645, 4.393, 21.101], [0.914, 5.02, 16.278], [0.404, 3.137, 18.446], [2.303, 4.929, 12.848], [7.396, 9.509, 19.42], [5.688, 5.169, 14.538], [6.494, 6.38, 12.982], [1.058, 1.512, 16.423], [10.257, 4.906, 17.635], [8.306, 1.782, 18.387], [9.858, 8.242, 15.507], [4.203, 3.437, 14.073], [4.172, 4.852, 20.383]]}, "structure_after_r2SCAN": {"cell_angstrom": [10.5, 10.5, 30.0], "elements": "Si O Si O O Si Si O Si O O O O Si O Si O O O O Si O Si O O Si Si Si O O O O Si O O Si O O O Si O O O Si O Si O O O O O O O Si Si O O O O O O O Si Si Si O Si O O Si O O O Hf O O O Hf Hf O Hf O O O O O O O O O O Hf O O O Hf O O O Hf O O O O O Hf O O O Hf O Hf O Hf Hf O Hf O O O O O Hf Hf O Hf Hf O O O Hf O Hf Hf O O Hf O O O Hf O Hf Hf Ra Ra O O Ra O O O O Ra Ra Ta O O Ta O Ra O O", "tags": "0000110001101111111110100001111010101101010011010100110011100000000011001221112122121221222111111121221122212212212212111222111122122112212221111111111111111111111", "positions_angstrom": [[4.75, 7.036, 8.684], [2.42, 5.132, 5.938], [0.911, 1.338, 6.203], [9.968, 1.146, 5.434], [10.141, 0.914, 14.157], [7.436, 5.748, 9.353], [4.015, 5.354, 6.316], [6.361, 6.863, 8.894], [9.177, 10.267, 5.867], [8.903, 6.011, 10.047], [4.157, 9.575, 11.131], [8.077, 5.046, 8.037], [2.229, 1.636, 13.956], [3.556, 0.573, 10.738], [6.708, 4.944, 10.587], [1.145, 0.731, 14.777], [2.863, 4.659, 10.494], [0.072, 8.664, 9.944], [6.968, 1.205, 9.866], [2.427, 8.514, 9.199], [1.677, 4.725, 9.486], [4.184, 5.686, 7.925], [3.229, 8.34, 10.596], [8.884, 2.545, 8.149], [4.571, 6.675, 5.528], [6.017, 2.934, 6.291], [1.333, 4.062, 6.532], [8.307, 1.628, 10.684], [1.997, 8.259, 11.687], [8.178, 9.575, 13.87], [4.401, 0.93, 9.385], [9.097, 10.41, 7.507], [9.355, 4.628, 10.835], [2.568, 8.235, 5.547], [3.78, 1.686, 11.879], [8.727, 3.839, 7.176], [1.909, 0.21, 10.712], [8.573, 3.206, 10.653], [7.56, 3.459, 6.086], [9.176, 0.051, 13.124], [10.188, 4.301, 6.539], [6.605, 3.801, 13.156], [1.618, 2.688, 5.697], [0.97, 7.788, 8.9], [1.117, 6.216, 9.058], [0.909, 9.44, 11.132], [4.386, 8.223, 7.624], [8.813, 5.036, 12.33], [6.209, 0.022, 7.543], [9.574, 0.874, 9.96], [0.701, 8.116, 7.365], [10.209, 9.089, 5.347], [0.374, 4.264, 10.486], [3.874, 1.744, 13.54], [6.171, 10.5, 5.913], [0.667, 1.459, 7.803], [8.337, 1.09, 12.195], [4.836, 0.621, 14.078], [4.253, 7.163, 10.233], [5.818, 1.536, 5.452], [7.659, 10.104, 5.337], [1.819, 3.884, 8.053], [4.148, 8.184, 6.001], [5.887, 1.155, 8.653], [1.2, 8.951, 6.061], [4.926, 4.071, 5.899], [9.696, 1.158, 8.393], [5.078, 9.391, 5.412], [10.343, 9.745, 12.28], [7.132, 4.99, 12.186], [1.77, 10.483, 6.073], [5.759, 2.565, 7.862], [3.432, 9.129, 18.7], [4.256, 2.228, 24.063], [0.256, 9.231, 22.475], [6.661, 3.955, 20.944], [1.655, 9.71, 15.006], [3.654, 9.291, 20.699], [6.922, 7.478, 22.96], [1.797, 7.681, 20.798], [4.258, 5.726, 24.062], [3.113, 0.478, 24.485], [9.101, 6.26, 17.033], [5.555, 7.476, 24.433], [4.247, 7.212, 20.156], [0.258, 5.73, 22.475], [5.506, 9.23, 22.477], [2.688, 2.273, 19.535], [0.303, 3.977, 24.43], [8.032, 2.228, 22.672], [8.034, 5.728, 22.67], [4.048, 7.345, 17.945], [5.81, 2.517, 18.994], [6.994, 7.212, 20.902], [3.825, 8.372, 16.283], [5.874, 5.726, 20.226], [0.901, 9.63, 18.168], [10.078, 0.607, 19.84], [8.362, 3.978, 24.483], [2.436, 5.754, 20.131], [5.503, 2.229, 22.476], [3.114, 7.479, 24.484], [5.794, 6.428, 18.16], [9.552, 7.802, 20.152], [0.253, 2.227, 22.472], [9.508, 2.227, 24.06], [3.112, 3.978, 24.488], [6.699, 6.325, 15.378], [5.554, 3.977, 24.432], [9.51, 9.227, 24.063], [4.625, 0.387, 20.494], [9.507, 5.727, 24.06], [0.306, 0.479, 24.432], [7.247, 5.374, 17.046], [1.671, 3.978, 22.959], [2.784, 9.229, 22.673], [10.023, 0.73, 17.714], [5.506, 5.727, 22.475], [7.257, 0.73, 20.871], [9.398, 3.566, 20.47], [8.558, 3.801, 16.787], [8.364, 0.48, 24.487], [4.258, 9.228, 24.062], [6.921, 0.478, 22.962], [7.791, 5.329, 19.152], [0.438, 9.225, 20.139], [9.241, 5.754, 20.437], [0.267, 5.541, 19.133], [2.781, 2.229, 22.674], [2.785, 5.727, 22.673], [4.488, 2.403, 20.396], [5.554, 0.48, 24.434], [1.67, 0.477, 22.958], [2.697, 9.961, 16.897], [8.893, 9.916, 16.889], [8.033, 9.228, 22.679], [1.673, 7.478, 22.959], [1.911, 0.044, 20.872], [8.364, 7.475, 24.486], [0.305, 7.479, 24.431], [6.92, 3.978, 22.959], [4.009, 5.918, 14.287], [7.717, 2.387, 19.954], [0.744, 2.408, 20.19], [3.087, 3.304, 16.984], [6.606, 1.516, 16.064], [5.788, 4.115, 16.163], [2.724, 5.956, 18.17], [5.421, 8.552, 13.852], [3.952, 0.843, 16.836], [1.564, 4.121, 20.931], [0.826, 4.726, 16.027], [0.302, 2.886, 18.267], [2.09, 4.608, 12.933], [7.313, 9.268, 19.252], [5.554, 4.969, 14.415], [6.339, 6.208, 12.867], [1.067, 1.224, 16.34], [10.166, 4.632, 17.396], [8.247, 1.568, 18.247], [9.834, 8.045, 15.318], [4.184, 3.264, 14.06], [4.108, 4.571, 20.231]]}, "run_times": ["melt and quench of 2 cells with the learned potential PET-MAD, 64 runs (163 atoms): 2,093 to 5,482 s each on 4 vCPUs (AMD EPYC, Intel Xeon).", "r²SCAN relaxation, 128 runs (163 atoms): 359 to 2,235 s each on 16 vCPUs (AMD EPYC, Intel Xeon).", "HSE06 single point, 4 runs (163 atoms): 521 to 1,198 s each on 16 vCPUs (AMD EPYC, Intel Xeon)."]}